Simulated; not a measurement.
{"series": "Core levels after adsorption of IMe on Ru(0001)", "what_changes": "how the surface is ended", "about": "These values are gathered from the members' own records, and the series may have further members that aren't given here. A pair of members is compared in the methods that have both. The methods disagree on it if two put it in opposite orders, each by more than any stated margin, and it's otherwise too close to tell if one is within that margin. Signs are counted likewise. A percentage is null where the mean size is within the margin. Agreement between methods doesn't show that they're right.", "quantities": [{"quantity": "N 1s binding energy from the Fermi level, in eV", "methods_and_checks": ["Plane-wave PAW DFT in VASP 6.6.1, as the difference of total energies with and without a core hole, corrected on a surface for the hole's periodic images. Each functional takes the same structure, which r²SCAN+rVV10 in our DFT code relaxed, mostly from a learned potential's proposal. Each element's binding energies are tied to one measured line, so the functionals' agreement on their size shows little, and it's their changes between members that test them. The runs have a frozen core, and on our test molecules r²SCAN's 2p shifts of Al, Si, P and S were on average 6 to 7% larger than all-electron PySCF's, by up to 0.6 eV, and some metals' were off by as large a share or more. A small shift whose initial- and final-state parts nearly cancel can be off by a larger one. A member with unlike atoms of an element gives the sort that its note names. Unless the quantity names an element, that atom can be of another element from one member to the next, as the one that binds comes first. Outside metals each face has its own zero, its vacuum level, so a change of binding energy between faces includes that of their potentials, and spectra wouldn't show it as it stands. Members can differ in their site and coverage, and their own records have the known errors."], "members": [{"member": "bare Ru(0001)", "note": "1s of N in IMe, bonded to 3 C, and to Ru of the surface; its sort is unchecked against measurements", "r²SCAN": 400.18, "RPBE": 400.22, "PBEsol": 400.36}, {"member": "Ru(0001), with a full layer of H in fcc hollows", "note": "1s of N in IMe, bonded to 3 C; its own record has a doubt; its sort is unchecked against measurements. With a hole in every cell the work function is under 2 eV, so the species probably draws too many electrons.", "r²SCAN": 400.73, "RPBE": 400.69, "PBEsol": 400.8}, {"member": "Ru(0001), with a quarter layer of O in hcp hollows (2×2)", "note": "1s of N in IMe, bonded to 3 C, and to Ru of the surface; its own record has a doubt; its sort is unchecked against measurements", "r²SCAN": 400.52, "RPBE": 400.52, "PBEsol": 400.64}], "agreement": {"margin": 0.1, "all methods": {"on_each_member's_sign": {"agree": 3, "disagree": 0}, "on_each_pair's_order": {"agree": 3, "disagree": 0}}, "RPBE against r²SCAN": {"on_each_member's_sign": {"agree": 3, "disagree": 0}, "on_each_pair's_order": {"agree": 3, "disagree": 0}, "mean_difference": 0.0, "mean_absolute_difference_as_percent_of_the_mean_size": 0.0, "mean_absolute_difference_in_changes_between_members_as_percent_of_their_mean_size": 14.5}, "PBEsol against r²SCAN": {"on_each_member's_sign": {"agree": 3, "disagree": 0}, "on_each_pair's_order": {"agree": 3, "disagree": 0}, "mean_difference": 0.123, "mean_absolute_difference_as_percent_of_the_mean_size": 0.0, "mean_absolute_difference_in_changes_between_members_as_percent_of_their_mean_size": 20.0}}}, {"quantity": "shift from free IMe's N bonded to 3 C, in eV", "methods_and_checks": ["Plane-wave PAW DFT in VASP 6.6.1, as the difference of total energies with and without a core hole, corrected on a surface for the hole's periodic images. Each functional takes the same structure, which r²SCAN+rVV10 in our DFT code relaxed, mostly from a learned potential's proposal. Each element's binding energies are tied to one measured line, so the functionals' agreement on their size shows little, and it's their changes between members that test them. The runs have a frozen core, and on our test molecules r²SCAN's 2p shifts of Al, Si, P and S were on average 6 to 7% larger than all-electron PySCF's, by up to 0.6 eV, and some metals' were off by as large a share or more. A small shift whose initial- and final-state parts nearly cancel can be off by a larger one. A member with unlike atoms of an element gives the sort that its note names. Unless the quantity names an element, that atom can be of another element from one member to the next, as the one that binds comes first. Outside metals each face has its own zero, its vacuum level, so a change of binding energy between faces includes that of their potentials, and spectra wouldn't show it as it stands. Members can differ in their site and coverage, and their own records have the known errors."], "members": [{"member": "bare Ru(0001)", "note": "1s of N in IMe, bonded to 3 C, and to Ru of the surface; counted from free IMe's N bonded to 3 C; its sort is unchecked against measurements", "r²SCAN": -0.57, "RPBE": -0.64, "PBEsol": -0.43}, {"member": "Ru(0001), with a full layer of H in fcc hollows", "note": "1s of N in IMe, bonded to 3 C; counted from free IMe's N bonded to 3 C; its own record has a doubt; its sort is unchecked against measurements. With a hole in every cell the work function is under 2 eV, so the species probably draws too many electrons.", "r²SCAN": -0.07, "RPBE": -0.2, "PBEsol": -0.14}, {"member": "Ru(0001), with a quarter layer of O in hcp hollows (2×2)", "note": "1s of N in IMe, bonded to 3 C, and to Ru of the surface; counted from free IMe's N bonded to 3 C; its own record has a doubt; its sort is unchecked against measurements", "r²SCAN": -0.07, "RPBE": -0.19, "PBEsol": -0.02}], "agreement": {"margin": 0.1, "all methods": {"on_each_member's_sign": {"agree": 1, "disagree": 0, "too_close_to_tell": 2}, "on_each_pair's_order": {"agree": 2, "disagree": 0, "too_close_to_tell": 1}}, "RPBE against r²SCAN": {"on_each_member's_sign": {"agree": 1, "disagree": 0, "too_close_to_tell": 2}, "on_each_pair's_order": {"agree": 2, "disagree": 0, "too_close_to_tell": 1}, "mean_difference": -0.107, "mean_absolute_difference_as_percent_of_the_mean_size": 45.1, "mean_absolute_difference_in_changes_between_members_as_percent_of_their_mean_size": 12.0}, "PBEsol against r²SCAN": {"on_each_member's_sign": {"agree": 1, "disagree": 0, "too_close_to_tell": 2}, "on_each_pair's_order": {"agree": 2, "disagree": 0, "too_close_to_tell": 1}, "mean_difference": 0.04, "mean_absolute_difference_as_percent_of_the_mean_size": 36.6, "mean_absolute_difference_in_changes_between_members_as_percent_of_their_mean_size": 42.0}}}, {"quantity": "C 1s binding energy from the Fermi level, in eV", "methods_and_checks": ["Plane-wave PAW DFT in VASP 6.6.1, as the difference of total energies with and without a core hole, corrected on a surface for the hole's periodic images. Each functional takes the same structure, which r²SCAN+rVV10 in our DFT code relaxed, mostly from a learned potential's proposal. Each element's binding energies are tied to one measured line, so the functionals' agreement on their size shows little, and it's their changes between members that test them. The runs have a frozen core, and on our test molecules r²SCAN's 2p shifts of Al, Si, P and S were on average 6 to 7% larger than all-electron PySCF's, by up to 0.6 eV, and some metals' were off by as large a share or more. A small shift whose initial- and final-state parts nearly cancel can be off by a larger one. A member with unlike atoms of an element gives the sort that its note names. Unless the quantity names an element, that atom can be of another element from one member to the next, as the one that binds comes first. Outside metals each face has its own zero, its vacuum level, so a change of binding energy between faces includes that of their potentials, and spectra wouldn't show it as it stands. Members can differ in their site and coverage, and their own records have the known errors."], "members": [{"member": "bare Ru(0001)", "note": "1s of C in IMe, bonded to 2 N, and to 3 Ru of the surface; its sort is unchecked against measurements", "r²SCAN": 285.23, "RPBE": 285.25, "PBEsol": 285.46}, {"member": "Ru(0001), with a full layer of H in fcc hollows", "note": "1s of C in IMe, bonded to 2 N, and to Ru of the surface; its sort is unchecked against measurements", "r²SCAN": 286.01, "RPBE": 285.94, "PBEsol": 286.1}, {"member": "Ru(0001), with a quarter layer of O in hcp hollows (2×2)", "note": "1s of C in IMe, bonded to 2 N, and to O of the surface; its own record has a doubt; its sort is unchecked against measurements", "r²SCAN": 287.8, "RPBE": 287.66, "PBEsol": 287.81}], "agreement": {"margin": 0.1, "all methods": {"on_each_member's_sign": {"agree": 3, "disagree": 0}, "on_each_pair's_order": {"agree": 3, "disagree": 0}}, "RPBE against r²SCAN": {"on_each_member's_sign": {"agree": 3, "disagree": 0}, "on_each_pair's_order": {"agree": 3, "disagree": 0}, "mean_difference": -0.0633, "mean_absolute_difference_as_percent_of_the_mean_size": 0.0, "mean_absolute_difference_in_changes_between_members_as_percent_of_their_mean_size": 6.2}, "PBEsol against r²SCAN": {"on_each_member's_sign": {"agree": 3, "disagree": 0}, "on_each_pair's_order": {"agree": 3, "disagree": 0}, "mean_difference": 0.11, "mean_absolute_difference_as_percent_of_the_mean_size": 0.0, "mean_absolute_difference_in_changes_between_members_as_percent_of_their_mean_size": 8.6}}}, {"quantity": "shift from free IMe's C bonded to 2 N, in eV", "methods_and_checks": ["Plane-wave PAW DFT in VASP 6.6.1, as the difference of total energies with and without a core hole, corrected on a surface for the hole's periodic images. Each functional takes the same structure, which r²SCAN+rVV10 in our DFT code relaxed, mostly from a learned potential's proposal. Each element's binding energies are tied to one measured line, so the functionals' agreement on their size shows little, and it's their changes between members that test them. The runs have a frozen core, and on our test molecules r²SCAN's 2p shifts of Al, Si, P and S were on average 6 to 7% larger than all-electron PySCF's, by up to 0.6 eV, and some metals' were off by as large a share or more. A small shift whose initial- and final-state parts nearly cancel can be off by a larger one. A member with unlike atoms of an element gives the sort that its note names. Unless the quantity names an element, that atom can be of another element from one member to the next, as the one that binds comes first. Outside metals each face has its own zero, its vacuum level, so a change of binding energy between faces includes that of their potentials, and spectra wouldn't show it as it stands. Members can differ in their site and coverage, and their own records have the known errors."], "members": [{"member": "bare Ru(0001)", "note": "1s of C in IMe, bonded to 2 N, and to 3 Ru of the surface; counted from free IMe's C bonded to 2 N; its sort is unchecked against measurements", "r²SCAN": 0.23, "RPBE": 0.17, "PBEsol": 0.45}, {"member": "Ru(0001), with a full layer of H in fcc hollows", "note": "1s of C in IMe, bonded to 2 N, and to Ru of the surface; counted from free IMe's C bonded to 2 N; its sort is unchecked against measurements", "r²SCAN": 0.97, "RPBE": 0.83, "PBEsol": 0.94}, {"member": "Ru(0001), with a quarter layer of O in hcp hollows (2×2)", "note": "1s of C in IMe, bonded to 2 N, and to O of the surface; counted from free IMe's C bonded to 2 N; its own record has a doubt; its sort is unchecked against measurements", "r²SCAN": 2.96, "RPBE": 2.73, "PBEsol": 2.92}], "agreement": {"margin": 0.1, "all methods": {"on_each_member's_sign": {"agree": 3, "disagree": 0}, "on_each_pair's_order": {"agree": 3, "disagree": 0}}, "RPBE against r²SCAN": {"on_each_member's_sign": {"agree": 3, "disagree": 0}, "on_each_pair's_order": {"agree": 3, "disagree": 0}, "mean_difference": -0.143, "mean_absolute_difference_as_percent_of_the_mean_size": 10.3, "mean_absolute_difference_in_changes_between_members_as_percent_of_their_mean_size": 6.2}, "PBEsol against r²SCAN": {"on_each_member's_sign": {"agree": 3, "disagree": 0}, "on_each_pair's_order": {"agree": 3, "disagree": 0}, "mean_difference": 0.05, "mean_absolute_difference_as_percent_of_the_mean_size": 7.0, "mean_absolute_difference_in_changes_between_members_as_percent_of_their_mean_size": 9.5}}}, {"quantity": "shift from free IMe's C bonded to H, C and N, in eV", "methods_and_checks": ["Plane-wave PAW DFT in VASP 6.6.1, as the difference of total energies with and without a core hole, corrected on a surface for the hole's periodic images. Each functional takes the same structure, which r²SCAN+rVV10 in our DFT code relaxed, mostly from a learned potential's proposal. Each element's binding energies are tied to one measured line, so the functionals' agreement on their size shows little, and it's their changes between members that test them. The runs have a frozen core, and on our test molecules r²SCAN's 2p shifts of Al, Si, P and S were on average 6 to 7% larger than all-electron PySCF's, by up to 0.6 eV, and some metals' were off by as large a share or more. A small shift whose initial- and final-state parts nearly cancel can be off by a larger one. A member with unlike atoms of an element gives the sort that its note names. Unless the quantity names an element, that atom can be of another element from one member to the next, as the one that binds comes first. Outside metals each face has its own zero, its vacuum level, so a change of binding energy between faces includes that of their potentials, and spectra wouldn't show it as it stands. Members can differ in their site and coverage, and their own records have the known errors."], "members": [{"member": "bare Ru(0001)", "note": "1s of C in IMe, bonded to H, C and N, and to Ru of the surface; counted from free IMe's C bonded to H, C and N; its sort is unchecked against measurements", "r²SCAN": -0.59, "RPBE": -0.65, "PBEsol": -0.42}, {"member": "Ru(0001), with a full layer of H in fcc hollows", "note": "1s of C in IMe, bonded to H, C and N; counted from free IMe's C bonded to H, C and N; its own record has a doubt; its sort is unchecked against measurements. With a hole in every cell the work function is under 2 eV, so the species probably draws too many electrons.", "r²SCAN": 0.07, "RPBE": -0.07, "PBEsol": 0.0}, {"member": "Ru(0001), with a quarter layer of O in hcp hollows (2×2)", "note": "1s of C in IMe, bonded to H, C and N, and to Ru of the surface; counted from free IMe's C bonded to H, C and N; its own record has a doubt; its sort is unchecked against measurements", "r²SCAN": -0.21, "RPBE": -0.3, "PBEsol": -0.1}], "agreement": {"margin": 0.1, "all methods": {"on_each_member's_sign": {"agree": 1, "disagree": 0, "too_close_to_tell": 2}, "on_each_pair's_order": {"agree": 2, "disagree": 0, "too_close_to_tell": 1}}, "RPBE against r²SCAN": {"on_each_member's_sign": {"agree": 2, "disagree": 0, "too_close_to_tell": 1}, "on_each_pair's_order": {"agree": 3, "disagree": 0}, "mean_difference": -0.0967, "mean_absolute_difference_as_percent_of_the_mean_size": 33.3, "mean_absolute_difference_in_changes_between_members_as_percent_of_their_mean_size": 12.1}, "PBEsol against r²SCAN": {"on_each_member's_sign": {"agree": 1, "disagree": 0, "too_close_to_tell": 2}, "on_each_pair's_order": {"agree": 2, "disagree": 0, "too_close_to_tell": 1}, "mean_difference": 0.07, "mean_absolute_difference_as_percent_of_the_mean_size": 40.2, "mean_absolute_difference_in_changes_between_members_as_percent_of_their_mean_size": 36.4}}}, {"quantity": "shift from free IMe's C bonded to 3 H and N, in eV", "methods_and_checks": ["Plane-wave PAW DFT in VASP 6.6.1, as the difference of total energies with and without a core hole, corrected on a surface for the hole's periodic images. Each functional takes the same structure, which r²SCAN+rVV10 in our DFT code relaxed, mostly from a learned potential's proposal. Each element's binding energies are tied to one measured line, so the functionals' agreement on their size shows little, and it's their changes between members that test them. The runs have a frozen core, and on our test molecules r²SCAN's 2p shifts of Al, Si, P and S were on average 6 to 7% larger than all-electron PySCF's, by up to 0.6 eV, and some metals' were off by as large a share or more. A small shift whose initial- and final-state parts nearly cancel can be off by a larger one. A member with unlike atoms of an element gives the sort that its note names. Unless the quantity names an element, that atom can be of another element from one member to the next, as the one that binds comes first. Outside metals each face has its own zero, its vacuum level, so a change of binding energy between faces includes that of their potentials, and spectra wouldn't show it as it stands. Members can differ in their site and coverage, and their own records have the known errors."], "members": [{"member": "bare Ru(0001)", "note": "1s of C in IMe, bonded to 3 H and N; counted from free IMe's C bonded to 3 H and N; its sort is unchecked against measurements", "r²SCAN": -0.74, "RPBE": -0.88, "PBEsol": -0.71}, {"member": "Ru(0001), with a full layer of H in fcc hollows", "note": "1s of C in IMe, bonded to 3 H and N; counted from free IMe's C bonded to 3 H and N; its own record has a doubt; its sort is unchecked against measurements. With a hole in every cell the work function is under 2 eV, so the species probably draws too many electrons.", "r²SCAN": -0.53, "RPBE": -0.63, "PBEsol": -0.58}, {"member": "Ru(0001), with a quarter layer of O in hcp hollows (2×2)", "note": "1s of C in IMe, bonded to 3 H and N; counted from free IMe's C bonded to 3 H and N; its own record has a doubt; its sort is unchecked against measurements", "r²SCAN": -0.32, "RPBE": -0.47, "PBEsol": -0.33}], "agreement": {"margin": 0.1, "all methods": {"on_each_member's_sign": {"agree": 3, "disagree": 0}, "on_each_pair's_order": {"agree": 3, "disagree": 0}}, "RPBE against r²SCAN": {"on_each_member's_sign": {"agree": 3, "disagree": 0}, "on_each_pair's_order": {"agree": 3, "disagree": 0}, "mean_difference": -0.13, "mean_absolute_difference_as_percent_of_the_mean_size": 24.5, "mean_absolute_difference_in_changes_between_members_as_percent_of_their_mean_size": 11.9}, "PBEsol against r²SCAN": {"on_each_member's_sign": {"agree": 3, "disagree": 0}, "on_each_pair's_order": {"agree": 3, "disagree": 0}, "mean_difference": -0.01, "mean_absolute_difference_as_percent_of_the_mean_size": 5.7, "mean_absolute_difference_in_changes_between_members_as_percent_of_their_mean_size": 19.0}}}, {"quantity": "shift from the substrate's own line, of a surface atom that the species has changed, in eV", "methods_and_checks": ["Plane-wave PAW DFT in VASP 6.6.1, as the difference of total energies with and without a core hole, corrected on a surface for the hole's periodic images. Each functional takes the same structure, which r²SCAN+rVV10 in our DFT code relaxed, mostly from a learned potential's proposal. Each element's binding energies are tied to one measured line, so the functionals' agreement on their size shows little, and it's their changes between members that test them. The runs have a frozen core, and on our test molecules r²SCAN's 2p shifts of Al, Si, P and S were on average 6 to 7% larger than all-electron PySCF's, by up to 0.6 eV, and some metals' were off by as large a share or more. A small shift whose initial- and final-state parts nearly cancel can be off by a larger one. A member with unlike atoms of an element gives the sort that its note names. Unless the quantity names an element, that atom can be of another element from one member to the next, as the one that binds comes first. Outside metals each face has its own zero, its vacuum level, so a change of binding energy between faces includes that of their potentials, and spectra wouldn't show it as it stands. Members can differ in their site and coverage, and their own records have the known errors."], "members": [{"member": "bare Ru(0001)", "note": "3d5/2 of surface Ru bonded to 9 Ru, and to N and C of the species; its sort is unchecked against measurements", "r²SCAN": -0.06, "RPBE": -0.04, "PBEsol": -0.04}, {"member": "Ru(0001), with a full layer of H in fcc hollows", "note": "3d5/2 of surface Ru bonded to 3 H and 9 Ru, and to C of the species; its sort is unchecked against measurements", "r²SCAN": -0.01, "RPBE": -0.03, "PBEsol": -0.08}, {"member": "Ru(0001), with a quarter layer of O in hcp hollows (2×2)", "note": "3d5/2 of surface Ru bonded to 9 Ru, and to N of the species; its own record has a doubt; its sort is unchecked against measurements", "r²SCAN": -0.03, "RPBE": -0.03, "PBEsol": -0.02}], "agreement": {"margin": 0.1, "all methods": {"on_each_member's_sign": {"agree": 0, "disagree": 0, "too_close_to_tell": 3}, "on_each_pair's_order": {"agree": 0, "disagree": 0, "too_close_to_tell": 3}}, "RPBE against r²SCAN": {"on_each_member's_sign": {"agree": 0, "disagree": 0, "too_close_to_tell": 3}, "on_each_pair's_order": {"agree": 0, "disagree": 0, "too_close_to_tell": 3}, "mean_difference": 0.0, "mean_absolute_difference_as_percent_of_the_mean_size": null, "mean_absolute_difference_in_changes_between_members_as_percent_of_their_mean_size": null}, "PBEsol against r²SCAN": {"on_each_member's_sign": {"agree": 0, "disagree": 0, "too_close_to_tell": 3}, "on_each_pair's_order": {"agree": 0, "disagree": 0, "too_close_to_tell": 3}, "mean_difference": -0.0133, "mean_absolute_difference_as_percent_of_the_mean_size": null, "mean_absolute_difference_in_changes_between_members_as_percent_of_their_mean_size": null}}}]}